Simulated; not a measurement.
{"subject": "A step of wet etching: the Ge–Ge bond of Ge(OH)₃–GeH₃, attacked in water by H₂O₂ with NH₃, as an oxidant, with 3 further water molecules", "context": "The cluster is a free molecule that stands for one site of germanium, with no lattice to hold it. The etchant is met in the SC-1 clean. Clusters and etchants are crossed systematically, so this needn't be a workable etch, and one step's rate isn't a film's etch rate.", "cluster_smiles": "[OH][Ge:1]([OH])([OH])[GeH3:2]", "etchant_smiles": "[OH:3][OH:4].N", "numbered_atoms": "1 is the centre, 2 leaves it, and 3 or an atom like it attacks, and parts from 4. Protons on N, O, S and halogens are free to move, so the names are of the starting forms.", "total_charge": 0, "method": {"search": "A learned potential (OrbMol-v2), with a correction for the solvent that we fitted to DFT, searched at random for the complexes, intermediates and saddles, with protons passing directly or by way of the other molecules. It kept only paths on which the named etchant breaks the named bond, though a water may bind the centre too, and which leave the cluster's other bonds whole. So an attack by another of the molecules, on another bond or on a capping group may be faster. Most of that search ran on a quicker network that we taught to copy the potential, which then refined the lowest. All structures are closed shells, so no path by way of radicals, or of the solid's own electrons and holes, was searched.", "structures_and_vibrations": "B3LYP-D4 in PySCF, in a C-PCM continuum of water with SMD's radii (but at least 2 Å for metals), then converged the lowest candidates, followed each saddle downhill to both its ends by relaxations in short steps, and gave the vibrations, by differences of its forces. Its basis is def2-SVP on H to F, and def2-TZVP on heavier atoms without the main groups' f functions, with diffuse functions on N, chalcogens and halogens. Every structure, vibration and energy here is from DFT or beyond. ", "energies": "Final energies are single points by PySCF, in the def2-TZVPD basis with density fitting, in SMD's continuum of water at 25 °C, with SMD18's radii for Br and I and at least 2 Å for each metal. Elements past Kr have def2's scalar-relativistic core potentials, and there is no other relativity, no spin–orbit coupling and no counterpoise correction. The second continuum is C-PCM, with 1.2 times the van der Waals radii (1.32 Å for H, and at least 2.4 Å for metals) and no surface tensions. The values in a vacuum are on the same structures. There most ions with two or more negative charges don't bind their last electrons, which only the basis holds in. CCSD(T) is a composite estimate of its basis limit in a vacuum, with ωB97M-V's solvation energy added: Hartree–Fock in quadruple zeta, MP2's correlation extrapolated from triple and quadruple zeta (both by PySCF), and Psi4's DLPNO-CCSD(T) less its local MP2 in triple zeta, with its normal cut-offs, but for a tight one on pairs and looser ones on triples. The bases are jun-cc-pV(n+d)Z for H, B to F and Al to Cl, cc-pwCVnZ for the d block, and aug-cc-pwCVnZ less its highest diffuse shell for the heavier p block, with core potentials from Cu on. The d block's outer cores and the heavier p block's d shells are correlated, and other cores are frozen. On 14 small reactions of ours, the local approximation was 0.014 eV (0.6% of their mean size) from canonical CCSD(T) on average, and at most 0.04 eV (3%), and bound every complex a little too weakly.", "charges_and_bond_orders": "Charges, Wiberg's bond orders (both in intrinsic atomic orbitals) and frontier levels are ωB97M-V's in SMD. Atoms are numbered by their lines in that point's own structure, and angles are in degrees.", "free_energies": "A free energy adds to each method's energy the zero-point and thermal terms of a rigid rotor and harmonic oscillator, with Grimme's free-rotor entropy for soft modes, at 1 mol/L. Each state is the lowest arrangement that was found for it, with no symmetry number or entropy of conformers, so values are for one bond. Changes of conformer and of hydrogen bonds, the moves of protons away from an intermediate's centre or within the reactants' and products' complexes, and a metal's uptake of water are all taken to be fast.", "barriers_and_rates": "The barrier is the largest rise in free energy along the path, from the separate reactants, their complex, or any intermediate that is reached before that rise's top. B3LYP-D4, with estimated thermal terms, judges which minima off the path are so reached. But where such a minimum seemed deep enough to raise the barrier, and its way in lay within about 30 kJ/mol of that top, ωB97M-V at 25 °C settles it for all methods. Every method's barrier is along the path that is lowest by ωB97M-V, which needn't be its own lowest. Rates are Eyring's, with no tunnelling or recrossing. The continuum is that of pure water at 25 °C at every temperature, which is a rough stand-in for a hot or concentrated bath, and its own entropy is counted in the energy. Bringing molecules together costs a gas's entropy here, so a barrier from the separate reactants probably grows too fast with temperature, by roughly 15 kJ/mol in 100 K, and these rates give no reliable activation energy."}, "known_errors": "These calculations missed their check against measurements, in every method. On 31 measured rates of molecules in water, ωB97M-V's barriers are 13 kJ/mol (17%) off on average, which is over a hundredfold in rate. It orders 49 of 53 clearly different pairs of molecules' rates rightly, but its differences are about as far off as the measured ones are large. Against 19 etch rates of Si, Ge and their compounds, each taken as one site's barrier, it's 27 kJ/mol (30%) off, and orders only 16 of 21 clear pairs rightly, so it doesn't predict selectivities. Its 22 activation energies are 30 kJ/mol (51%) too low on average. No molecule tested an oxidation, fluoride's attack on Si, or any bond of Si or Ge but Si–O, and nothing tested HfO₂, ZrO₂, a low-k film or any III–V compound but AlN. For bonds of Ge, ωB97M-V rightly makes SiGe slower than Si in TMAH, but with a barrier 40 kJ/mol (46%) too high. That of Ge in H₂O₂ is 57 (83%) too high, which wrongly makes it slower than Si there, though it really etches far faster. In our oxidations by peroxides, ωB97M-V is on average 14 kJ/mol (about 12% of the barrier) above CCSD(T) at 100 highest saddles whose O–O is over 1.7 Å, by up to 49, but on average level with it at 292 shorter ones. So a barrier with a long O–O is probably too high, and its choice between two mechanisms with unlike O–O lengths is unreliable. The products' complex is the lowest oxidised form that was found, which may lie further steps beyond the last saddle. In our own tests, three new searches in place of the one, with an earlier and less thorough way of following them up, moved 102 barriers by 4 kJ/mol (6%) on average, 13 of them by over 10, and by at most 26. Converging and vibrating the structures again in a triple-zeta basis on every atom moved 21 smaller cases' barriers by 1.2 kJ/mol (1.4%) on average, and by at most 4. The forces leave out the grid's response. Adding it, on a finer grid, moved 34 structures' free energies by 0.3 kJ/mol on average (0.4% of a typical barrier), and by at most 3.", "separate_reactants": {"about": "The zero of every level is the cluster alone at 1 mol/L, and the etchant together with its waters at 1 mol/L, each in the continuum. That leaves out the coming together of NH₃ and H₂O₂ from a dilute bath, whose free energy is +3 kJ/mol by ωB97M-V at 1 mol/L, from three waters round each.", "cluster": {"centre": "Ge2", "centre's_charge": 1.37, "centre's_neighbours": [{"atoms": "Ge2–Ge5", "group": "GeH₃, which leaves", "length_ang": 2.442, "bond_order": 0.9, "charge": 0.26}, {"atoms": "Ge2–O1", "group": "OH", "length_ang": 1.804, "bond_order": 0.75, "charge": -0.89, "hydrogen_bonds_accepted": 0, "angle_from_the_leaving_atom": 117}, {"atoms": "Ge2–O3", "group": "OH", "length_ang": 1.799, "bond_order": 0.76, "charge": -0.88, "hydrogen_bonds_accepted": 0, "angle_from_the_leaving_atom": 117}, {"atoms": "Ge2–O4", "group": "OH", "length_ang": 1.813, "bond_order": 0.73, "charge": -0.89, "hydrogen_bonds_accepted": 0, "angle_from_the_leaving_atom": 114}], "highest_filled_eV": -9.989, "lowest_empty_eV": 0.733}, "etchant_with_its_waters": {"molecules": "H₂O₂ + NH₃ + 3 H₂O", "highest_filled_eV": -10.094}}, "mechanism": "oxidation in several steps", "lowest_path_found": [{"point": "the reactants' complex", "molecules": "Ge₂H₆O₃ + H₂O₂ + NH₃ + 3 H₂O", "free_energy_at_25_C_kJ_per_mol": {"ωB97M-V": 23.5, "PBE0-D3(BJ)": 19.0, "r²SCAN-D4": 16.9, "LC-ωPBE-D3(BJ)": 25.1, "ωB97M-V in C-PCM": 18.4}, "energy_without_thermal_terms_by_ωB97M-V_kJ_per_mol": -42.1, "centre": "Ge2", "centre's_charge": 1.35, "centre's_neighbours": [{"atoms": "Ge2–Ge5", "group": "GeH₃, which leaves", "length_ang": 2.438, "bond_order": 0.91, "charge": 0.28}, {"atoms": "Ge2–O1", "group": "OH", "length_ang": 1.816, "bond_order": 0.73, "charge": -0.84, "hydrogen_bonds_accepted": 1, "angle_from_the_leaving_atom": 115}, {"atoms": "Ge2–O3", "group": "OH", "length_ang": 1.788, "bond_order": 0.78, "charge": -0.87, "hydrogen_bonds_accepted": 1, "angle_from_the_leaving_atom": 116}, {"atoms": "Ge2–O4", "group": "OH", "length_ang": 1.81, "bond_order": 0.72, "charge": -0.85, "hydrogen_bonds_accepted": 1, "angle_from_the_leaving_atom": 114}], "imaginary_modes_counted_as_real_per_cm": ["12i"]}, {"point": "saddle 1", "what": "Between the two ends of its descents, Ge2–O6 forms and H18 moves from O6 to N8.", "unstable_mode_per_cm": "682i", "that_mode_mostly_changes": ["O6–H18", "N8–H18"], "free_energy_at_25_C_kJ_per_mol": {"ωB97M-V": 42.0, "PBE0-D3(BJ)": 41.8, "r²SCAN-D4": 28.5, "LC-ωPBE-D3(BJ)": 45.2, "ωB97M-V in C-PCM": 37.3}, "energy_without_thermal_terms_by_ωB97M-V_kJ_per_mol": -20.2, "centre": "Ge2", "centre's_charge": 1.33, "centre's_neighbours": [{"atoms": "Ge2–Ge5", "group": "GeH₃, which leaves", "length_ang": 2.432, "bond_order": 0.91, "charge": 0.27}, {"atoms": "Ge2–O1", "group": "OH", "length_ang": 1.821, "bond_order": 0.72, "charge": -0.86, "hydrogen_bonds_accepted": 1, "angle_from_the_leaving_atom": 116}, {"atoms": "Ge2–O3", "group": "OH", "length_ang": 1.797, "bond_order": 0.77, "charge": -0.9, "hydrogen_bonds_accepted": 0, "angle_from_the_leaving_atom": 122}, {"atoms": "Ge2–O4", "group": "OH", "length_ang": 1.84, "bond_order": 0.69, "charge": -0.86, "hydrogen_bonds_accepted": 1, "angle_from_the_leaving_atom": 111}, {"atoms": "Ge2–O6", "group": "O(O)", "length_ang": 2.764, "bond_order": 0.1, "charge": -0.49, "hydrogen_bonds_accepted": 2, "angle_from_the_leaving_atom": 74}], "other_changing_bonds": [{"atoms": "O6–H18", "length_ang": 1.26, "bond_order": 0.38}, {"atoms": "N8–H18", "length_ang": 1.244, "bond_order": 0.49}]}, {"point": "intermediate 1", "what": "an adduct", "molecules": "Ge₂H₇O₅⁻ + NH₄⁺ + 3 H₂O", "free_energy_at_25_C_kJ_per_mol": {"ωB97M-V": 36.8, "PBE0-D3(BJ)": 38.4, "r²SCAN-D4": 27.4, "LC-ωPBE-D3(BJ)": 42.9, "ωB97M-V in C-PCM": 30.2}, "energy_without_thermal_terms_by_ωB97M-V_kJ_per_mol": -40.9, "centre": "Ge2", "centre's_charge": 1.33, "centre's_neighbours": [{"atoms": "Ge2–Ge5", "group": "GeH₃, which leaves", "length_ang": 2.448, "bond_order": 0.88, "charge": 0.22}, {"atoms": "Ge2–O1", "group": "OH", "length_ang": 1.825, "bond_order": 0.72, "charge": -0.9, "hydrogen_bonds_accepted": 0, "angle_from_the_leaving_atom": 131}, {"atoms": "Ge2–O3", "group": "OH", "length_ang": 1.867, "bond_order": 0.62, "charge": -0.81, "hydrogen_bonds_accepted": 2, "angle_from_the_leaving_atom": 117}, {"atoms": "Ge2–O4", "group": "OH", "length_ang": 1.892, "bond_order": 0.61, "charge": -0.94, "hydrogen_bonds_accepted": 0, "angle_from_the_leaving_atom": 94}, {"atoms": "Ge2–O7", "group": "O(O)", "length_ang": 2.039, "bond_order": 0.43, "charge": -0.54, "hydrogen_bonds_accepted": 1, "angle_from_the_leaving_atom": 85}]}, {"point": "saddle 2", "what": "Between the two ends of its descents, Ge5–O7 forms, Ge2–Ge5 breaks, O6–O7 breaks, H14 moves from O4 to O10 and H26 moves from O10 to O6.", "unstable_mode_per_cm": "509i", "that_mode_mostly_changes": ["O6–O7", "Ge5–O7"], "free_energy_at_25_C_kJ_per_mol": {"ωB97M-V": 105.0, "PBE0-D3(BJ)": 87.4, "r²SCAN-D4": 47.2, "LC-ωPBE-D3(BJ)": 131.3, "ωB97M-V in C-PCM": 100.9}, "energy_without_thermal_terms_by_ωB97M-V_kJ_per_mol": 33.5, "centre": "Ge2", "centre's_charge": 1.44, "centre's_neighbours": [{"atoms": "Ge2–Ge5", "group": "GeH₃(O), which leaves", "length_ang": 2.605, "bond_order": 0.58, "charge": 0.3}, {"atoms": "Ge2–O1", "group": "OH", "length_ang": 1.857, "bond_order": 0.64, "charge": -0.91, "hydrogen_bonds_accepted": 0, "angle_from_the_leaving_atom": 97}, {"atoms": "Ge2–O3", "group": "OH", "length_ang": 1.819, "bond_order": 0.71, "charge": -0.9, "hydrogen_bonds_accepted": 0, "angle_from_the_leaving_atom": 120}, {"atoms": "Ge2–O4", "group": "OH", "length_ang": 1.817, "bond_order": 0.7, "charge": -0.86, "hydrogen_bonds_accepted": 1, "angle_from_the_leaving_atom": 128}, {"atoms": "Ge2–O7", "group": "O(Ge)(O)", "length_ang": 1.918, "bond_order": 0.57, "charge": -0.56, "hydrogen_bonds_accepted": 1, "angle_from_the_leaving_atom": 61}], "other_changing_bonds": [{"atoms": "Ge5–O7", "length_ang": 2.372, "bond_order": 0.28}, {"atoms": "O6–O7", "length_ang": 1.735, "bond_order": 0.66}]}, {"point": "the products' complex", "molecules": "Ge₂H₅O₄⁻ + NH₄⁺ + 4 H₂O", "free_energy_at_25_C_kJ_per_mol": {"ωB97M-V": -336.9, "PBE0-D3(BJ)": -328.1, "r²SCAN-D4": -340.9, "LC-ωPBE-D3(BJ)": -339.6, "ωB97M-V in C-PCM": -328.5}, "energy_without_thermal_terms_by_ωB97M-V_kJ_per_mol": -415.4, "centre": "Ge2", "centre's_charge": 1.7, "centre's_neighbours": [{"atoms": "Ge2–Ge5", "group": "GeH₃(O), which leaves", "length_ang": 3.257, "bond_order": 0, "charge": 0.82}, {"atoms": "Ge2–O1", "group": "OH", "length_ang": 1.782, "bond_order": 0.77, "charge": -0.9, "hydrogen_bonds_accepted": 0}, {"atoms": "Ge2–O3", "group": "OH", "length_ang": 1.796, "bond_order": 0.74, "charge": -0.88, "hydrogen_bonds_accepted": 0}, {"atoms": "Ge2–O4", "group": "O", "length_ang": 1.731, "bond_order": 0.94, "charge": -0.99, "hydrogen_bonds_accepted": 3}, {"atoms": "Ge2–O7", "group": "O(Ge)", "length_ang": 1.798, "bond_order": 0.7, "charge": -0.94, "hydrogen_bonds_accepted": 1}]}], "barrier": {"at_25_C_kJ_per_mol": {"ωB97M-V": 105.0, "PBE0-D3(BJ)": 87.4, "r²SCAN-D4": 47.2, "LC-ωPBE-D3(BJ)": 131.3, "ωB97M-V in C-PCM": 100.9}, "range_over_the_methods_kJ_per_mol": 84.1, "that_range_as_percent_of_ωB97M-V's_barrier": 80, "by_ωB97M-V_it_runs": "from the separate reactants to saddle 2", "its_parts_by_ωB97M-V_kJ_per_mol": {"energy_in_a_vacuum": 7.2, "the_continuum": 26.3, "zero_point_energy": 10.4, "thermal_enthalpy": -3.1, "minus_T_times_entropy": 64.2}, "the_same_rise_by_the_structures'_B3LYP-D4_kJ_per_mol": 82.4}, "rates": [{"celsius": 25, "barrier_by_ωB97M-V_kJ_per_mol": 105.0, "log10_of_the_rate_per_second_with_1_mol_per_L_of_etchant_with_its_parts_together": {"ωB97M-V": -5.6, "PBE0-D3(BJ)": -2.5, "r²SCAN-D4": 4.5, "LC-ωPBE-D3(BJ)": -10.2, "ωB97M-V in C-PCM": -4.9}}, {"celsius": 80, "barrier_by_ωB97M-V_kJ_per_mol": 116.7, "log10_of_the_rate_per_second_with_1_mol_per_L_of_etchant_with_its_parts_together": {"ωB97M-V": -4.4, "PBE0-D3(BJ)": -1.8, "r²SCAN-D4": 4.2, "LC-ωPBE-D3(BJ)": -8.3, "ωB97M-V in C-PCM": -3.8}}], "net_reaction": {"about": "That bond's reaction with the neutral reagent, between separate molecules in the continuum with no explicit water, each at 1 mol/L but for water, which is pure. The path's own products may differ from these, as by taking up water. Against eight measured equilibria, ωB97M-V's net reactions are 28 kJ/mol (109%) too favourable for the four in which HF replaces a borate's OH, and 6 (47%) off on average for the rest.", "smiles": "OO + [OH][Ge]([OH])([OH])[GeH3] >> O + [OH][Ge]([OH])([OH])[O][GeH3]", "free_energy_at_25_C_kJ_per_mol": {"ωB97M-V": -364.1, "PBE0-D3(BJ)": -348.6, "r²SCAN-D4": -358.7, "LC-ωPBE-D3(BJ)": -365.0, "CCSD(T)": -372.7, "ωB97M-V in C-PCM": -367.6}, "energy_without_thermal_terms_by_ωB97M-V_kJ_per_mol": -378.6}, "starts_in_the_search": 8227, "series": ["Ge–GeH₃, with OH or GeH₃ on the centre, in which what changes is the number of GeH₃ groups on the centre", "Ge–GeH₃, with H or OH on the centre, in which what changes is the number of OH groups on the centre", "Ge–GeH₃, with OH or F on the centre, in which what changes is the number of F groups on the centre", "M(OH)₃–M′H₃, in which what changes is the elements M and M′", "Ge(OH)₃–GeH₃ with each etchant"], "structures_ang": {"the separate cluster": ["O -0.567 -2.142 0.263", "Ge 0.351 -0.594 0.139", "O 1.337 -0.820 1.627", "O 1.568 -0.811 -1.187", "Ge -0.968 1.454 -0.036", "H -1.269 -2.207 -0.403", "H 1.903 -0.053 1.808", "H 1.298 -0.361 -2.004", "H -2.002 1.441 1.099", "H -1.651 1.455 -1.410", "H -0.002 2.638 0.104"], "the reactants' complex": ["O 0.503 2.060 -0.033", "Ge 0.912 0.364 -0.535", "O -0.410 0.003 -1.683", "O 0.497 -0.669 0.892", "Ge 3.185 0.052 -1.363", "O -2.053 -1.110 1.550", "O -2.625 0.209 1.657", "N -0.481 -2.567 -2.446", "O 1.271 0.368 3.293", "O -2.859 0.838 -0.914", "O -0.705 2.086 2.476", "H 1.255 2.666 -0.130", "H -0.428 -0.978 -1.979", "H 0.917 -0.353 1.733", "H 3.437 1.082 -2.474", "H 3.275 -1.380 -1.909", "H 4.152 0.258 -0.189", "H -1.101 -0.928 1.300", "H -2.789 0.458 0.698", "H -0.698 -2.692 -3.438", "H -1.185 -3.094 -1.923", "H 0.415 -3.032 -2.281", "H 0.584 1.064 3.131", "H 2.115 0.844 3.315", "H -1.977 0.518 -1.247", "H -3.519 0.307 -1.385", "H -0.274 2.197 1.598", "H -1.415 1.432 2.287"], "saddle 1": ["O -0.710 1.428 0.986", "Ge -0.055 -0.194 1.490", "O 1.738 -0.092 1.442", "O -0.226 -0.102 3.320", "Ge -1.249 -2.123 0.613", "O 0.560 -0.288 -1.203", "O 1.827 0.432 -1.251", "N 1.179 -2.420 -2.363", "O 0.475 2.799 -1.070", "O -1.026 2.531 3.591", "O -0.999 1.140 -2.872", "H -0.862 1.983 1.785", "H 2.018 0.103 0.518", "H -0.932 -0.685 3.642", "H -1.994 -1.691 -0.657", "H -2.238 -2.614 1.684", "H -0.215 -3.213 0.297", "H 0.867 -1.365 -1.782", "H 1.508 1.374 -1.241", "H 1.802 -2.989 -1.783", "H 0.344 -2.977 -2.566", "H 1.655 -2.231 -3.249", "H 0.047 2.392 -0.277", "H -0.112 2.514 -1.801", "H -0.293 3.099 3.872", "H -0.706 1.610 3.737", "H -1.922 1.038 -2.595", "H -0.480 0.541 -2.267"], "intermediate 1": ["O -1.440 -1.503 2.473", "Ge -1.137 -1.476 0.674", "O 0.689 -1.324 0.319", "O -1.125 -3.366 0.605", "Ge -2.676 -1.228 -1.214", "O -0.809 1.168 2.023", "O -1.231 0.559 0.769", "N 0.003 1.880 -1.277", "O 1.028 -0.584 -2.320", "O 1.859 0.714 1.587", "O 2.336 2.923 0.045", "H -1.350 -0.586 2.795", "H 1.096 -2.204 0.380", "H -0.753 -3.746 1.416", "H -4.124 -1.179 -0.690", "H -2.534 -2.434 -2.163", "H -2.393 0.064 -2.002", "H 0.179 1.111 1.973", "H -0.530 1.434 -0.478", "H 0.365 1.107 -1.870", "H 0.813 2.409 -0.896", "H -0.605 2.496 -1.823", "H 0.966 -0.901 -1.386", "H 1.975 -0.579 -2.523", "H 1.545 -0.107 1.118", "H 3.144 2.822 -0.479", "H 2.408 0.412 2.326", "H 2.299 2.120 0.619"], "saddle 2": ["O -1.955 1.782 2.268", "Ge -0.773 1.542 0.857", "O 0.155 3.104 0.944", "O 0.127 0.263 1.782", "Ge -2.557 1.203 -1.010", "O 1.431 1.052 -1.544", "O -0.187 1.133 -0.923", "N -0.133 -1.746 -1.147", "O -1.241 -2.077 1.462", "O 2.538 -0.210 0.480", "O 2.559 -2.636 -0.753", "H -2.750 2.257 1.981", "H -0.024 3.554 1.785", "H 0.998 0.063 1.364", "H -2.552 2.291 -2.099", "H -2.639 -0.196 -1.644", "H -3.845 1.401 -0.161", "H 1.590 2.010 -1.582", "H -0.121 -0.705 -1.169", "H -0.644 -2.106 -1.957", "H -0.608 -2.033 -0.265", "H 0.840 -2.117 -1.141", "H -0.742 -1.254 1.700", "H -0.859 -2.777 2.012", "H 3.306 0.257 0.842", "H 2.211 0.344 -0.293", "H 3.157 -2.614 -1.515", "H 2.718 -1.785 -0.275"], "the products' complex": ["O -2.032 -1.735 -0.476", "Ge -0.684 -0.799 -1.169", "O -0.858 -1.201 -2.911", "O -0.676 0.898 -0.827", "Ge 2.526 -1.349 -1.123", "O 1.046 2.140 -2.482", "O 0.810 -1.585 -0.551", "N 1.050 1.411 1.190", "O 0.586 -1.225 2.226", "O -2.185 -0.810 2.136", "O -2.394 1.656 1.039", "H -2.161 -1.512 0.476", "H -0.301 -0.631 -3.466", "H 0.389 1.276 0.360", "H 3.338 -2.320 -0.257", "H 2.910 0.120 -0.875", "H 2.570 -1.704 -2.618", "H 0.388 1.694 -1.880", "H -0.388 -1.129 2.310", "H 0.998 0.539 1.758", "H 0.767 2.218 1.753", "H 2.009 1.548 0.857", "H 0.714 -1.498 1.290", "H 1.876 1.672 -2.308", "H -2.875 -1.032 2.779", "H -2.357 0.127 1.850", "H -3.262 1.835 0.649", "H -1.803 1.396 0.269"]}, "run_times": ["search by a learned potential (OrbMol-v2) plus a model of solvation (28 atoms): 1,074 s on 32 vCPUs (AMD EPYC).", "convergence of saddles, with the descents to their ends, by B3LYP-D4 in C-PCM water, in PySCF, 2 runs (28 atoms): 1,044 to 1,150 s each on 8 vCPUs (AMD EPYC).", "relaxation of the lowest candidates by B3LYP-D4 in C-PCM water, in PySCF, 3 runs (28 atoms): 618 to 684 s each on 8 vCPUs (AMD EPYC, Intel Xeon).", "vibrations by B3LYP-D4 in C-PCM water, in PySCF, 5 runs (28 atoms): 672 to 934 s each on 32 vCPUs (AMD EPYC, Intel Xeon).", "search by a learned potential (OrbMol-v2) plus a model of solvation, 3 runs (11 to 17 atoms): 94 to 508 s each on 16 vCPUs (AMD EPYC).", "relaxation of the lowest candidates by B3LYP-D4 in C-PCM water, in PySCF, 5 runs (3 to 17 atoms): 17 to 258 s each on 4 vCPUs (AMD EPYC).", "vibrations by B3LYP-D4 in C-PCM water, in PySCF, 3 runs (3 to 11 atoms): 7 to 210 s each on 4 vCPUs (AMD EPYC).", "vibrations by B3LYP-D4 in C-PCM water, in PySCF, 2 runs (12 to 17 atoms): 131 to 163 s each on 16 vCPUs (AMD EPYC, Intel Xeon).", "search by a learned potential (OrbMol-v2) plus a model of solvation, 2 runs (3 to 4 atoms): 10 to 60 s each on 4 vCPUs (AMD EPYC).", "def2-TZVPD single points in PySCF, in four functionals in SMD water, and in ωB97M-V also in C-PCM and a vacuum, 5 runs (28 atoms): 735 to 898 s each on 8 vCPUs (AMD EPYC, Intel Xeon).", "def2-TZVPD single points in PySCF, in four functionals in SMD water, and in ωB97M-V also in C-PCM and a vacuum, 5 runs (3 to 17 atoms): 18 to 203 s each on 4 vCPUs (AMD EPYC)."]}